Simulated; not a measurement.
{"formula": "Mo3N2Cl11", "space_group": "Pca2_1", "property": "orbital make-up of the electronic states", "method": {"name": "r²SCAN+U+rVV10 (U = 2.7 eV on Mo), with Löwdin's projections of the states", "program": "our DFT code", "known_error": "In our tests on eleven compounds of Cr to Ni, VASP's U, which acts on other orbitals than our DFT code's, gave the d states 1 to 9 points more of the valence edge, in one made the lowest empty state another band's, and moved the d states' centre up by up to 0.4 eV and the anion's p down by up to 0.6 in the five where those were compared, while another choice of orbitals often changes a share by 10 to 60% of itself."}, "notes": ["Our DFT code projects the states on free atoms' orbitals, made orthogonal by Löwdin's method, and our own script averages over energy, so counts and shares are approximate.", "A shell's centre is the mean energy of the middle 80% of its filled states, over all its element's atoms, and its marks are the means around their 10% and 90% points. Its count includes its share of the bonds, so a formally empty shell has one too.", "What a shell has below the lowest energy that is counted, as in the 2s bands of N, O and F, is left out, so its count can be short.", "Energies are from the valence-band top, and states are counted down to −12 eV. A shell may have gaps between its marks, so its centre is a mean and needn't be a level. Weight in a distant band can pull a mark far out, and the centre too.", "The U lowers the filled states of the shell that it acts on and raises the empty ones, so these figures depend on its size.", "The shares of the highest filled and the lowest empty state are means over any states that are degenerate with them. Those within 0.3 eV can differ, since a flatter band nearby can outweigh that state.", "The rest of the states lies in shells that aren't named, such as most elements' outer s, or in no orbital, as between the atoms. Most metals' empty p shells aren't projected on, so their neighbours' counts and shares take in part of that weight.", "The remaining notes are on the crystal's structure and ground state.", "r²SCAN+U+rVV10 can choose the wrong magnetic order, or give one to a crystal that really has none.", "A U can give moments to a compound with one d electron that really has none, as it does the metal SrVO₃, and VO₂, whose ions really pair."], "caution": "The crystal's structure or ground state is in some doubt; see the notes after the results.", "structure": {"cell": {"a": 12.552, "b": 9.875, "c": 13.436}, "sites": [["Mo", "4a", 0.0324, 0.1736, 0], ["Mo", "4a", 0.1814, 0.3797, 0.1881], ["Mo", "4a", 0.232, 0.7147, 0.6066], ["N", "4a", 0.1072, 0.2829, 0.114], ["N", "4a", 0.1161, 0.7598, 0.5559], ["Cl", "4a", 0.0079, 0.0181, 0.1228], ["Cl", "4a", 0.0266, 0.3774, 0.922], ["Cl", "4a", 0.0474, 0.9527, 0.3788], ["Cl", "4a", 0.0788, 0.5819, 0.1762], ["Cl", "4a", 0.1135, 0.3292, 0.3391], ["Cl", "4a", 0.1549, 0.7692, 0.9809], ["Cl", "4a", 0.1698, 0.249, 0.6999], ["Cl", "4a", 0.174, 0.5862, 0.7498], ["Cl", "4a", 0.1996, 0.111, 0.9502], ["Cl", "4a", 0.2293, 0.482, 0.5356], ["Cl", "4a", 0.2414, 0.8951, 0.2066]], "relaxed_in": "r²SCAN+U+rVV10 (U = 2.7 eV on Mo)", "starting_structure": "a measured one from the Crystallography Open Database"}, "values": {"filled_shells": {"Mo 4d": {"electrons_per_atom": 3.9, "centre_eV": -3.82, "lower_mark_eV": -5.1, "upper_mark_eV": -1.8}, "N 2p": {"electrons_per_atom": 3.5, "centre_eV": -3.37, "lower_mark_eV": -5.1, "upper_mark_eV": -1.0}, "Cl 3p": {"electrons_per_atom": 5.3, "centre_eV": -2.25, "lower_mark_eV": -4.2, "upper_mark_eV": -0.9}}, "shares_within_0.3_eV_of_the_valence_band_top_percent": {"Cl 3p": 59, "Mo 4d": 37, "N 2p": 3, "the rest": 1}, "shares_within_0.3_eV_of_the_conduction_band_bottom_percent": {"Mo 4d": 59, "Cl 3p": 38, "the rest": 2}, "shares_of_the_highest_filled_state_percent": {"Cl 3p": 60, "Mo 4d": 36, "N 2p": 3, "the rest": 1}, "shares_of_the_lowest_empty_state_percent": {"Mo 4d": 59, "Cl 3p": 38, "the rest": 2}, "other_spins_edge_below_the_valence_band_top_eV": 0.56, "other_spins_edge_above_the_conduction_band_bottom_eV": 0.55, "top_and_bottom_have_opposite_spins": false}, "ground_state": {"method": "r²SCAN+U+rVV10", "program": "our DFT code", "energy_above_hull_meV_per_atom": 281, "magnetic_order": "ferromagnetic", "kind_of_order_is_decided_in_this_method": false}, "notes_on_the_results": {"notes": ["The remaining notes are on the crystal's structure and ground state.", "The magnetic order is undecided, since the lowest states are too close to rank with confidence. The spins lie 7.2 Å or more apart and hardly couple, so they would be paramagnetic at all but the lowest temperatures.", "The electrons with a U may settle in several states, and this is the lowest that a search found in this cell.", "The gap in r²SCAN+U+rVV10 may be too narrow, but a U on Mo or W can also open a gap in a crystal that is really a metal."]}, "run_times": {"this_property": ["Our DFT code, r²SCAN+U+rVV10 single point with density of states (64 atoms, 3×3×3 k-mesh, 150-point k-mesh for the density of states, spin-polarised): 49 min on 16 vCPUs (Intel Xeon)."]}}